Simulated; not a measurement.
{"property": "adsorption energy", "adsorbate": "CHF3", "adsorbate_name": "trifluoromethane", "adsorbate_formula": "CHF3", "surface": "bare rutile SnO₂(110)", "series": ["Adsorption of the fluoromethanes on bare rutile SnO₂(110), changing the number of F", "Adsorption of compounds of C on bare rutile SnO₂(110), changing the ligands", "Adsorption of CHF3 on bare oxides, changing the oxide", "Adsorption of CHF3 on rutile SnO₂(110), changing how the surface is ended"], "definition": "The energy of the slab with one adsorbate, less those of the relaxed clean slab and the free adsorbate, so that a negative one means binding. It has no zero-point, thermal or spin–orbit term.", "method": "Plane-wave PAW DFT, with a dipole correction and Gaussian smearing of 0.01 eV, extrapolated to none. r²SCAN+rVV10 relaxed the slabs at a cutoff of 570 eV with the Γ point. rev-vdW-DF2, RPBE-D3, HSE06-D3 and ωB97M-V are self-consistent single points on those structures, at 510 eV (570 for ωB97M-V). D3 is the dftd3 library's, with zero damping for RPBE and Becke–Johnson damping for HSE06. The free adsorbate is in a box, at Γ. The DFT code's cutoffs are the middle of a smooth edge, and its single points have its search for lower electronic states. The slab's runs have no spin, and that with the adsorbate was tested for a magnetic state.", "slab": "The slab was cut from the bulk crystal, with 4 trilayers, of which the lowest 2 are held. Its back is bare and relaxed. Its cell has 96 O and 48 Sn, and one adsorbate on one side, which is 0.78 per nm².", "search": "The learned potential PET-MAD with D3 and another learned potential proposed poses from 208 starts and 48 further moves. DFT took a few steps in 10 trials, and went on to relax 4. The search was for the whole molecule, and didn't look for its reactions, whose products may lie much lower. Starts were put in contact, so a barrier may lie between the gas and a structure here.", "known_errors": "Against 25 measured energies of small molecules on bare MgO, TiO₂ and ZnO, r²SCAN+rVV10 passed our check. It missed them by 0.12 eV on average (20% of their mean), always binding too strongly, and changes between like cases by 0.08 eV (23%). The other methods' errors in the energies were 9% in rev-vdW-DF2, 17% in RPBE-D3, 24% in HSE06-D3 and 19% in ωB97M-V. None of those adsorbates had F, so this case counts as unchecked. In 76 adsorptions of molecules on silicon and, less often, its oxide and nitride, mostly weak ones, the mean differences from our values corrected to CCSD(T) were 8% (0.05 eV) for r²SCAN+rVV10, 10% for rev-vdW-DF2, 12% for ωB97M-V, 15% for RPBE-D3 and 17% for HSE06-D3. In 70 random cases, two searches that were at least as thorough as this one differed by over 0.05 eV in five (by up to 1.2 eV, or about 50%), and in a sixth only one of them found a minimum with the molecule whole. So a lower structure is missed in a few per cent or more. In 25 cases, 1.3 to 2 times the area moved the energy by 0.02 eV on average (1%), and 0.19 at most. In 27 cases on nine crystalline faces, a slab half as thick again moved it by 0.01 eV on average (1%) and 0.08 at most, but on rutile TiO₂(110) the thickness moved it by up to 0.3 eV (12%).", "notes": ["Binding on this face changes with the number of layers. On the bare slab, split water is bound about 0.1 eV (6%) more weakly than with five or six."], "adsorption_energy_eV": {"r²SCAN+rVV10": -0.78, "rev-vdW-DF2": -0.54, "RPBE-D3": -0.38, "HSE06-D3": -0.61, "ωB97M-V": -0.81}, "agreement": "The 5 functionals agree on the sign. They span 0.43 eV, or 55% of r²SCAN+rVV10's value.", "log10_of_the_desorption_rate_per_s": {"about": "Only an estimate, which takes the binding energy for the barrier. Its prefactor of 1e16 per second is assumed, and could be off by two or three powers of ten. Each 0.1 eV of error in the energy is about another, and r²SCAN+rVV10 mostly binds too strongly, so the true rate is probably higher, and may lie outside the range. A reaction may come first.", "150 °C": {"r²SCAN+rVV10": 7, "range_over_the_functionals": [6, 11]}, "300 °C": {"r²SCAN+rVV10": 9, "range_over_the_functionals": [9, 13]}}, "in_r²SCAN+rVV10": {"geometry": {"about": "A bond here is a distance within 0.4 Å of the sum of two covalent radii, or 0.3 Å with H, and a partial one within about 0.7 Å.", "binding": "Its F is near enough to the surface's Sn for a long or partial bond.", "bonds_to_the_surface": {"adsorbate F (which had bonds to 1 C) to surface Sn (which had bonds to 5 O)": {"ang": [2.43], "bond_index_ICOBI": [0.14]}}, "height_of_its_lowest_F_over_the_outermost_O_ang": 0.88, "its_most_changed_bonds_free_and_adsorbed_ang": {"C–F": [[1.338, 1.399], [1.339, 1.312], [1.338, 1.345]], "C–H": [[1.091, 1.09]]}, "largest_move_in_the_slab_but_for_H_ang": {"O": 0.09}, "shortest_distance_to_its_periodic_images_ang": 9.8}, "parts_of_the_energy_eV": {"straining_the_slab": 0.05, "straining_the_adsorbate": 0.08, "joining_the_two_in_those_shapes": -0.91}, "rVV10's_term_within_the_whole_eV": -0.24, "bader_charges_e": {"net_on_the_adsorbate's_atoms": 0.0, "at_its_closest_bonds_before_and_after": {"adsorbate F (which had bonds to 1 C)": [-0.67, -0.67], "surface Sn (which had bonds to 5 O)": [2.53, 2.58]}}, "dipole_of_the_free_adsorbate_debye": 1.56, "shift_of_the_vacuum_level_on_adsorption_eV": -0.27, "vibrations": {"about": "Harmonic and unscaled. The slab is fixed. Modes against the surface are rough, and those under 100 cm⁻¹ aren't listed.", "free_per_cm": [3102, 1376, 1375, 1133, 1128, 1125, 696, 503, 503], "adsorbed_per_cm": [3126, 1408, 1318, 1205, 1082, 925, 676, 504, 495, 144, 110, 107], "change_of_zero_point_energy_on_adsorption_eV": 0.02}, "structure": {"about": "In Å, from the slab's nearest atom, with z along the outward normal.", "cell_ang": [[11.709, 0.0, 0.0], [4.018, 10.997, 0.0], [0.0, 0.0, 30.0]], "adsorbate": ["C 2.40 -1.39 1.59", "H 1.75 -0.55 1.34", "F 3.67 -1.19 1.23", "F 1.96 -2.52 0.89", "F 2.37 -1.72 2.86"], "nearest_atoms_of_the_slab": ["O 0.00 0.00 0.00", "Sn 1.87 -2.71 -1.53", "O 2.46 -0.76 -1.36", "O 2.57 1.83 0.00", "Sn 4.49 -0.88 -1.56", "O 3.90 -2.81 -1.32", "Sn 1.25 0.97 -1.21", "O -0.17 -2.61 -1.31", "O 1.26 -4.65 -1.27", "O 3.79 -5.45 0.01", "O 5.08 1.06 -1.28", "O 6.51 -0.98 -1.26", "O 6.41 -3.63 0.01"]}}, "orbital_levels_from_the_vacuum_eV": {"about": "A thin slab's edges differ from a thick crystal's, and may be those of either face. An empty level within 1.2 eV of the vacuum is left out.", "r²SCAN+rVV10": {"clean_slab_over_the_whole_zone": {"highest_filled": -7.83, "lowest_empty": -6.4}, "free_adsorbate": {"highest_filled": -9.95}, "with_the_adsorbate_on_the_mesh": {"highest_filled": -7.59, "lowest_empty": -6.11, "shares_of_those_on_the_adsorbate": [0.0, 0.0]}}, "HSE06": {"clean_slab_over_the_whole_zone": {"highest_filled": -8.64, "lowest_empty": -6.22}, "free_adsorbate": {"highest_filled": -11.04}, "with_the_adsorbate_on_the_mesh": {"highest_filled": -8.42, "lowest_empty": -5.95, "shares_of_those_on_the_adsorbate": [0.0, 0.0]}}}, "runs_below": "They are those on the slab with its adsorbate, and any that ran out of memory. The references' had like inputs, and are left out with their warnings. The first steps were stopped after six on purpose, which the DFT code can call a failure.", "run_times": ["relaxations with a learned potential, and not DFT (149 atoms): 35 s on one shared H100.", "search for poses with the learned potential PET-MAD-S 1.6.0 and D3 (149 atoms): 1,108 s on 16 vCPUs (Intel Xeon).", "r²SCAN+rVV10 first steps from several poses in the DFT code, 3 runs (149 atoms): 248 to 544 s each on 8 vCPUs (AMD EPYC, Intel Xeon).", "r²SCAN+rVV10 relaxation, 3 runs (149 atoms): 149 to 230 s each on 8 vCPUs (AMD EPYC).", "r²SCAN+rVV10 forces at displaced structures, for vibrations, in the DFT code (149 atoms): 1,059 s on 8 vCPUs (AMD EPYC).", "r²SCAN+rVV10 single point, 2 runs (149 atoms): 249 to 434 s each on 8 vCPUs (Intel Xeon).", "rev-vdW-DF2 and RPBE single points (149 atoms): 70 s on 8 vCPUs (Intel Xeon).", "HSE06 single point (149 atoms): 545 s on 8 vCPUs (AMD EPYC).", "run in the DFT code that needed more memory: 1,101 s on 8 vCPUs (AMD EPYC).", "ωB97M-V single point (149 atoms): 1,144 s on 16 vCPUs (Intel Xeon)."]}